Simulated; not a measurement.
{"material": "amorphous SiO₂/largely crystalline HfO₂ with an oxide layer of 50% Ge and 50% Sr", "family": "dipole layers between amorphous silica and largely crystalline hafnia", "design": {"dopant": "Ge", "codopant": "Sr", "share": 50}, "added_cations_1e14_per_cm2": {"Ge": 3.63, "Sr": 3.63}, "method": "Learned potentials made this structure. NEP89 quenched the two films, and PET-MAD relaxed them, and then, with every mass set to 25 u, melted the middle of the stack at 5000 K, held it at 3200 K for 4.5 ps, cooled it to 1400 K in 9 ps and then to 100 K, and relaxed it. r²SCAN at 500 eV (PAW, Γ point, dipole correction) then relaxed it for up to 12 steps, towards 0.12 eV/Å. Atoms tagged 0 stayed where the potentials put them, and those tagged 2 moved as one body. The undoped stacks' and crystalline oxides' values were calculated beforehand in the DFT code, with the same PAW files. A threshold shift is the vacuum step of a blank, which is the same stack with a layer of HfO₂, less this stack's.", "check_against_measurements": "This method missed its check: for six elements, differences between mean shifts were 0.32 V off, where 0.25 was allowed and predicting no change gives 0.44. That supports a large change's direction, and not its size. The other quantities are unchecked. No measured shift was compared for Ge. Measured with Sr alone, in other stacks: the most negative of five caps of unknown dose (Kirsch et al., Applied Physics Letters, 2008), whose shifts were 0.25 to 0.6 V in size (Sivasubramani et al., VLSI Symposium 2007).", "limits": "There is no silicon channel, gate metal or fixed charge, and the layer was put at the interface by hand. The potentials have no explicit long-range electrostatics. PET-MAD's energies favour large dipoles more than r²SCAN's do, so it probably exaggerates differences between layers. The slab's free faces can set its gap. The melt's height is fixed by an assumed volume for each oxide, which the added thickness mostly repeats.", "note": "This is one small glass. Its step scatters from glass to glass by 0.6 to 1.2 V, depending on the layer, so only the mean of many is a prediction. A state's shares are as the DFT code divides it among the atoms, and another division would give other shares.", "zero_of_the_shifts": "The blank only adds HfO₂ to HfO₂, which should shift nothing, yet its vacuum step lies 0.26 ± 0.05 V from that of the stack with no layer, for an unknown cause. So the zero of these shifts is unsure by about that much, and those from the blank were mostly more negative than the measured ones.", "threshold_shift_of_all_cells_V": {"mean": -0.64, "standard_error": 0.074, "cells": 128, "mean_from_the_stack_with_no_layer": -0.375}, "r2SCAN": {"vacuum_step_hafnia_less_silica_eV": -1.895, "slab_gap_eV": 3.624, "highest_filled_state_shares": {"O": 0.95, "Si": 0.02, "Hf": 0.0, "Ge": 0.01, "Sr": 0.02}, "lowest_empty_state_shares": {"O": 0.39, "Si": 0.0, "Hf": 0.6, "Ge": 0.01, "Sr": 0.0}, "threshold_shift_V": 0.724, "largest_force_left_eV_per_angstrom": 0.118, "dopants": {"Ge": {"effective_coordination_number": 3.96, "oxygen_bond_angstrom": 1.75, "share_of_its_oxygens_on_Si": 0.38, "share_of_its_oxygens_on_Hf": 0.31}, "Sr": {"effective_coordination_number": 5.07, "oxygen_bond_angstrom": 2.514, "share_of_its_oxygens_on_Si": 0.4, "share_of_its_oxygens_on_Hf": 0.5}}, "Si_O_Si_bridges": 42, "oxygens_on_one_Si": 12, "O_O_bonds": 0}, "structure_from_the_learned_potentials": {"cell_angstrom": [10.5, 10.5, 29.0], "elements": "O O O O O Si Si O O O O O O O Si O O Si O O O Si Si Si Si O O Si O O O Si O Si O O O O O O O Si O O O Si O Si O O Si Si O O Si O Si O O Si Si O O O Si O Si O O Si O Si Hf Hf Hf Hf Hf O O O O Hf O O Hf O Hf Hf Hf O O O O Hf O Hf O O O O O O O O O O O O O O O Hf Hf O Hf O Hf O O O Hf O Hf O O O O Hf O Hf O Hf Hf Hf O O O O O O O O O Hf Ge Ge O O Sr Ge O O O Sr Sr O O Sr Ge O O O O O", "tags": "11101111001111100001111010001011000001101101100001000001001011000110000121212121212221212211122211122221221121121221221211112211111121221221221111111111111111111111", "positions_angstrom": [[4.506, 1.778, 15.075], [2.639, 9.876, 10.622], [2.404, 4.613, 9.861], [6.349, 4.383, 5.677], [6.682, 8.936, 9.236], [3.824, 9.14, 16.628], [5.741, 3.169, 11.27], [4.141, 6.712, 10.677], [3.03, 7.819, 6.03], [0.044, 4.913, 8.408], [10.144, 0.229, 10.033], [1.788, 5.412, 12.271], [7.732, 9.911, 11.396], [8.744, 4.863, 11.864], [3.652, 9.722, 11.894], [4.617, 9.996, 6.198], [5.6, 1.878, 5.684], [1.66, 4.864, 8.464], [2.139, 3.711, 7.432], [5.738, 4.792, 11.227], [6.503, 7.461, 11.431], [8.787, 3.332, 11.337], [2.628, 9.823, 8.975], [7.954, 4.515, 5.942], [5.697, 6.276, 10.594], [3.749, 8.804, 8.379], [10.024, 2.492, 7.363], [2.183, 3.877, 5.811], [7.25, 2.693, 11.238], [4.959, 3.397, 7.757], [10.085, 9.416, 12.411], [3.997, 1.984, 13.549], [3.728, 3.622, 5.381], [8.817, 10.15, 6.078], [9.662, 0.844, 5.346], [1.021, 2.878, 5.216], [1.15, 9.013, 8.376], [9.569, 2.443, 12.406], [6.352, 6.361, 9.115], [2.187, 6.271, 7.869], [2.663, 2.93, 13.557], [5.167, 1.332, 16.486], [5.723, 0.973, 8.156], [9.405, 8.493, 9.903], [3.174, 0.921, 8.604], [6.803, 7.678, 8.229], [1.872, 5.429, 5.403], [10.202, 9.527, 8.86], [5.679, 7.827, 7.06], [5.161, 9.741, 11.343], [5.149, 3.364, 6.129], [10.038, 2.383, 5.736], [9.385, 9.998, 7.579], [8.171, 4.303, 7.557], [5.798, 0.552, 6.574], [1.308, 7.27, 10.512], [9.48, 3.697, 8.305], [8.848, 3.365, 5.196], [3.457, 0.584, 12.855], [4.233, 8.568, 6.865], [6.516, 9.007, 10.854], [9.268, 3.166, 9.787], [7.244, 10.468, 6.195], [8.555, 5.945, 5.425], [9.135, 7.288, 6.145], [4.76, 2.456, 10.188], [4.537, 1.972, 8.658], [8.223, 7.359, 7.504], [0.26, 7.228, 6.322], [1.817, 6.752, 6.358], [8.934, 8.699, 5.343], [9.316, 9.709, 11.07], [0.952, 1.328, 23.368], [5.334, 4.621, 19.591], [3.547, 3.079, 22.283], [10.144, 8.356, 19.614], [8.795, 6.578, 22.26], [0.58, 1.593, 15.377], [2.43, 4.827, 21.988], [9.136, 4.907, 18.166], [7.675, 4.829, 21.975], [2.714, 3.15, 18.237], [4.917, 3.083, 23.757], [7.36, 10.073, 23.793], [6.212, 1.327, 23.379], [9.028, 10.044, 20.187], [3.548, 6.58, 22.28], [10.337, 7.567, 15.943], [8.793, 10.078, 22.259], [2.104, 3.076, 23.804], [0.969, 6.855, 19.727], [2.51, 10.056, 16.451], [9.122, 3.37, 16.15], [6.212, 4.828, 23.377], [10.162, 3.078, 23.735], [0.956, 4.826, 23.37], [1.128, 7.659, 14.325], [0.485, 4.405, 14.378], [3.969, 8.141, 15.381], [4.957, 1.335, 21.798], [4.957, 8.329, 21.796], [7.361, 6.579, 23.791], [2.102, 6.579, 23.797], [9.203, 7.821, 17.889], [7.676, 8.328, 21.972], [10.204, 1.332, 21.778], [3.827, 3.034, 20.101], [3.938, 4.876, 18.132], [10.205, 8.332, 21.78], [1.252, 1.778, 18.481], [5.165, 2.728, 12.743], [6.213, 8.326, 23.375], [7.64, 6.476, 18.44], [7.36, 3.08, 23.793], [0.956, 8.33, 23.368], [3.756, 6.722, 20.139], [3.545, 10.082, 22.28], [4.916, 10.082, 23.752], [6.277, 6.415, 19.941], [2.101, 10.079, 23.801], [0.758, 0.278, 16.906], [8.926, 6.605, 20.157], [5.096, 1.168, 19.738], [3.866, 10.085, 20.183], [10.163, 6.58, 23.734], [4.916, 6.58, 23.756], [9.303, 3.075, 19.989], [5.169, 8.342, 19.587], [0.63, 9.88, 18.787], [2.558, 6.406, 18.501], [6.66, 4.765, 17.908], [10.303, 5.025, 19.732], [8.793, 3.079, 22.26], [10.177, 1.161, 19.651], [2.429, 1.331, 21.985], [10.204, 4.827, 21.782], [6.265, 10.158, 19.348], [2.431, 8.332, 21.987], [4.955, 4.833, 21.797], [10.004, 9.556, 16.044], [10.16, 10.084, 23.734], [7.676, 1.328, 21.982], [6.417, 7.943, 17.955], [7.999, 3.119, 17.984], [2.128, 4.606, 13.753], [0.323, 3.287, 15.762], [3.744, 8.254, 18.01], [8.96, 6.585, 15.06], [7.662, 9.896, 17.28], [2.496, 6.131, 10.779], [3.272, 5.764, 14.424], [4.256, 1.758, 17.79], [6.668, 1.847, 16.75], [10.153, 6.894, 12.143], [8.236, 4.534, 14.172], [3.288, 8.423, 12.778], [1.836, 3.682, 16.529], [0.698, 0.966, 12.955], [2.842, 7.494, 14.224], [6.454, 2.823, 19.506], [1.375, 6.834, 16.986], [9.117, 1.308, 17.986], [1.596, 4.552, 19.125], [5.13, 10.173, 16.537]]}, "structure_after_r2SCAN": {"cell_angstrom": [10.5, 10.5, 29.0], "elements": "O O O O O Si Si O O O O O O O Si O O Si O O O Si Si Si Si O O Si O O O Si O Si O O O O O O O Si O O O Si O Si O O Si Si O O Si O Si O O Si Si O O O Si O Si O O Si O Si Hf Hf Hf Hf Hf O O O O Hf O O Hf O Hf Hf Hf O O O O Hf O Hf O O O O O O O O O O O O O O O Hf Hf O Hf O Hf O O O Hf O Hf O O O O Hf O Hf O Hf Hf Hf O O O O O O O O O Hf Ge Ge O O Sr Ge O O O Sr Sr O O Sr Ge O O O O O", "tags": "11101111001111100001111010001011000001101101100001000001001011000110000121212121212221212211122211122221221121121221221211112211111121221221221111111111111111111111", "positions_angstrom": [[4.628, 1.669, 15.032], [2.641, 9.865, 10.614], [2.4, 4.608, 9.854], [6.349, 4.383, 5.677], [6.702, 8.939, 9.226], [4.044, 8.983, 16.54], [5.739, 3.158, 11.237], [4.144, 6.707, 10.608], [3.03, 7.819, 6.03], [0.044, 4.913, 8.408], [10.148, 0.212, 10.05], [1.834, 5.367, 12.253], [7.745, 9.876, 11.411], [8.733, 4.841, 11.853], [3.685, 9.686, 11.857], [4.617, 9.996, 6.198], [5.6, 1.878, 5.684], [1.66, 4.864, 8.464], [2.139, 3.711, 7.432], [5.708, 4.783, 11.228], [6.487, 7.454, 11.423], [8.776, 3.316, 11.313], [2.627, 9.824, 8.963], [7.954, 4.515, 5.942], [5.696, 6.264, 10.579], [3.749, 8.804, 8.379], [10.024, 2.492, 7.363], [2.183, 3.877, 5.811], [7.247, 2.693, 11.122], [4.959, 3.397, 7.757], [10.103, 9.394, 12.411], [4.073, 1.906, 13.525], [3.728, 3.622, 5.381], [8.817, 10.15, 6.078], [9.662, 0.844, 5.346], [1.021, 2.878, 5.216], [1.15, 9.013, 8.376], [9.51, 2.426, 12.427], [6.372, 6.354, 9.111], [2.187, 6.271, 7.869], [2.75, 2.861, 13.53], [5.34, 1.189, 16.41], [5.723, 0.973, 8.156], [9.412, 8.48, 9.895], [3.159, 0.922, 8.586], [6.803, 7.678, 8.229], [1.872, 5.429, 5.403], [10.202, 9.527, 8.86], [5.679, 7.827, 7.06], [5.178, 9.756, 11.283], [5.149, 3.364, 6.129], [10.038, 2.383, 5.736], [9.385, 9.998, 7.579], [8.171, 4.303, 7.557], [5.798, 0.552, 6.574], [1.316, 7.273, 10.534], [9.48, 3.697, 8.305], [8.848, 3.365, 5.196], [3.496, 0.522, 12.844], [4.233, 8.568, 6.865], [6.527, 8.994, 10.84], [9.321, 3.148, 9.788], [7.244, 10.468, 6.195], [8.555, 5.945, 5.425], [9.135, 7.288, 6.145], [4.732, 2.453, 10.175], [4.527, 1.97, 8.646], [8.223, 7.359, 7.504], [0.26, 7.228, 6.322], [1.817, 6.752, 6.358], [8.934, 8.699, 5.343], [9.323, 9.674, 11.074], [1.203, 1.169, 23.294], [5.526, 4.499, 19.51], [3.797, 2.919, 22.209], [10.372, 8.207, 19.534], [9.045, 6.419, 22.185], [0.774, 1.461, 15.298], [2.681, 4.668, 21.913], [9.349, 4.745, 18.105], [7.926, 4.67, 21.901], [2.909, 3.01, 18.152], [5.168, 2.923, 23.682], [7.61, 9.913, 23.719], [6.462, 1.167, 23.305], [9.274, 9.88, 20.119], [3.798, 6.421, 22.206], [10.515, 7.427, 15.909], [9.043, 9.919, 22.184], [2.354, 2.916, 23.73], [1.196, 6.706, 19.652], [2.722, 9.885, 16.354], [9.289, 3.204, 16.098], [6.462, 4.669, 23.302], [10.412, 2.918, 23.66], [1.207, 4.666, 23.296], [1.287, 7.555, 14.285], [0.603, 4.29, 14.342], [4.183, 7.983, 15.292], [5.207, 1.175, 21.723], [5.208, 8.169, 21.722], [7.611, 6.419, 23.716], [2.353, 6.419, 23.722], [9.414, 7.67, 17.822], [7.927, 8.168, 21.898], [10.454, 1.172, 21.704], [4.034, 2.884, 20.023], [4.142, 4.722, 18.032], [10.455, 8.173, 21.706], [1.449, 1.63, 18.388], [5.228, 2.662, 12.715], [6.464, 8.166, 23.3], [7.848, 6.326, 18.366], [7.61, 2.92, 23.718], [1.206, 8.17, 23.293], [4.004, 6.541, 20.052], [3.796, 9.922, 22.205], [5.166, 9.922, 23.677], [6.514, 6.278, 19.874], [2.352, 9.919, 23.726], [0.989, 0.123, 16.812], [9.158, 6.457, 20.08], [5.314, 1.027, 19.658], [4.093, 9.926, 20.103], [10.413, 6.42, 23.66], [5.167, 6.42, 23.682], [9.521, 2.924, 19.934], [5.395, 8.209, 19.506], [0.838, 9.728, 18.683], [2.77, 6.258, 18.424], [6.856, 4.623, 17.847], [10.522, 4.877, 19.664], [9.044, 2.92, 22.186], [10.387, 1.007, 19.567], [2.679, 1.171, 21.91], [10.455, 4.667, 21.708], [6.488, 10.025, 19.269], [2.682, 8.172, 21.912], [5.205, 4.674, 21.723], [10.201, 9.419, 15.999], [10.411, 9.925, 23.659], [7.926, 1.168, 21.907], [6.638, 7.808, 17.882], [8.195, 2.964, 17.934], [2.232, 4.543, 13.707], [0.488, 3.144, 15.701], [3.97, 8.105, 17.925], [9.13, 6.46, 15.031], [7.876, 9.758, 17.157], [2.507, 6.13, 10.763], [3.429, 5.666, 14.327], [4.436, 1.593, 17.721], [6.837, 1.71, 16.676], [10.175, 6.863, 12.174], [8.332, 4.401, 14.174], [3.388, 8.363, 12.724], [1.997, 3.568, 16.471], [0.75, 0.972, 12.792], [3.0, 7.398, 14.155], [6.647, 2.685, 19.442], [1.576, 6.694, 16.928], [9.283, 1.16, 17.944], [1.818, 4.405, 19.069], [5.334, 10.03, 16.448]]}, "run_times": ["melt and quench of 2 cells with the learned potential PET-MAD, 64 runs (164 atoms): 3,518 to 6,139 s each on 4 vCPUs (AMD EPYC).", "r²SCAN relaxation, 128 runs (164 atoms): 112 to 991 s each on 16 vCPUs (AMD EPYC, Intel Xeon).", "HSE06 single point, 4 runs (164 atoms): 433 to 729 s each on 16 vCPUs (AMD EPYC, Intel Xeon)."]}